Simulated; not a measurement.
{"formula": "Na2UTe3", "space_group": "C2/m", "property": "electric field gradients and quadrupole couplings", "method": {"name": "r²SCAN+rVV10", "program": "dft", "known_error": "In our tests on 74 crystals, none a known magnet or with a U, 83 quadrupole couplings lay typically 10% from the measured ones, but small ones can be far off, and in four salts with nearly degenerate d orbitals Fe's Mössbauer splittings were mostly 1.6 to 3 times too large."}, "notes": ["The gradients are for atoms at rest. Vzz is the tensor's principal value of largest size. A coupling is the size of eQVzz/h, for the isotope's tabulated quadrupole moment Q (Stone, IAEA, INDC(NDS)-0833, 2021). A site's number counts its element's sites in the structure's order.", "Spin–orbit coupling is left out, which can move the gradients at and beside U and Te. In our tests it moved some heavy elements' by next to nothing, and Bi's in Bi₂Se₃ by over half.", "The gradients are those of the magnetic state, whose order, uneven filling of the orbitals or slight distortion can give a site a gradient or an asymmetry that the structure's symmetry forbids. Where it makes a site's atoms differ, the largest is given. An NQR line leaves out the hyperfine field of that order, which would split it.", "The remaining notes are on the crystal's structure and ground state.", "A partly filled 5f shell has several states in r²SCAN, and a calculation can end in one that is up to 0.1 eV per atom above the lowest, with another gap and another ranking of the magnetic orders. In our tests, r²SCAN's volumes for metals with moments on uranium ran from 4% too small to 7% too large.", "DFT can miss strong correlation in the 5f bands of uranium, so the real states at the Fermi level may be quite different.", "The ground state's two gaps alone don't show whether spin–orbit coupling has inverted the bands.", "r²SCAN+rVV10 can give a metal moments that are too large, or that the real one lacks, and can choose the wrong order."], "caution": "Some of these results are doubtful; see the notes after them.", "structure": {"cell": {"a": 7.732, "b": 13.392, "c": 7.815, "beta": 109.29}, "sites": [["Na", "2a", 0, 0, 0], ["Na", "2d", 0, 0.5, 0.5], ["Na", "4g", 0, 0.3395, 0], ["U", "4h", 0, 0.1674, 0.5], ["Te", "4i", 0.2296, 0, 0.737], ["Te", "8j", 0.2455, 0.175, 0.2626]], "relaxed_in": "r²SCAN+rVV10", "starting_structure": "a calculated one, made by putting other elements into a structure from the Materials Project or the Crystallography Open Database and relaxing it with the learned potential PET-OMat"}, "values": {"sites": {"Na1": {"Vzz_1e21_V_per_m2": -0.54, "asymmetry": 0.12, "Vzz_axis": "towards a neighbouring Te", "isotope": "23Na", "quadrupole_coupling_size_MHz": 1.37, "highest_NQR_line_MHz": 0.686}, "Na2": {"Vzz_1e21_V_per_m2": 0.13, "asymmetry": 0.1, "Vzz_axis": "at 57° to its shortest bond (to Te)", "isotope": "23Na", "quadrupole_coupling_size_MHz": 0.334, "highest_NQR_line_MHz": 0.167}, "Na3": {"Vzz_1e21_V_per_m2": 0.28, "asymmetry": 0.55, "Vzz_axis": "towards a neighbouring Te", "isotope": "23Na", "quadrupole_coupling_size_MHz": 0.696, "highest_NQR_line_MHz": 0.365}, "U": {"Vzz_1e21_V_per_m2": null}, "Te1": {"Vzz_1e21_V_per_m2": 2.5, "asymmetry": 0.93}, "Te2": {"Vzz_1e21_V_per_m2": -2.69, "asymmetry": 0.78}}}, "ground_state": {"method": "r²SCAN+rVV10", "program": "dft", "energy_above_hull_meV_per_atom": 0, "magnetic_order": "ferromagnetic", "kind_of_order_is_decided_in_this_method": false}, "notes_on_the_results": {"notes": ["In 10²¹ V/m², Vzz comes out as −4.78 (asymmetry 0.21) at U. That isn't given as a value, since the f shell may be partly filled, and this calculation can't be relied on for which of its orbitals are filled.", "At Te1 and Te2, a coarser mesh of k-points may change the gradient by up to a quarter, or by 0.04 × 10²¹ V/m² where it is small.", "Where the asymmetry is near 1, Vzz's sign and axis say little.", "The remaining notes are on the crystal's structure and ground state.", "The ground state's moments on uranium are the spins alone, without the orbital moments that spin–orbit coupling brings. The real moments on uranium, and their order, may be quite different, and in many such metals they vanish.", "The magnetic order is undecided, since an order that lay near or below parallel spins in rougher runs has no final run on this structure.", "The gap depends on the magnetic order: on the k-points of the final runs in r²SCAN+rVV10, an order with opposed spins at +11.9 meV per U has a gap of about 0.4 eV, where the given order has none.", "The ground state's bands, in r²SCAN+rVV10, touch or overlap only slightly, and that functional can close a real gap."]}, "run_times": {"this_property": ["r²SCAN+rVV10 single point with electric field gradients, 2 runs (24 atoms, spin-polarised): 49 min (140 k-points) and 50 min (294 k-points) on 32 vCPUs (Intel Xeon).", "r²SCAN+rVV10 single point with electric field gradients, with its SCF unconverged (24 atoms, 140 k-points, spin-polarised): 50 min on 16 vCPUs (Intel Xeon).", "Together these used 66 vCPU-hours."]}}